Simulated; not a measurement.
{"title": "AsH₃(g) → AsH₂* + H*, at the two atoms of one dimer (bare Si and bare Si) on Si(001)-2×1, strained by +1.5% in its plane", "sort": "dissociative adsorption", "process": "epitaxy on Si from the vapour, or its doping, pretreatment or contamination", "equation": "AsH₃(g) → AsH₂* + H*", "surface": "Si(001)-2×1, strained by +1.5% in its plane: rows of dimers, eight to a cell. It is clean. The site is the two atoms of one dimer (Si and Si), which are bare. In the equation, * marks a group on the surface.", "molecules": ["arsine"], "series": [{"series": "dissociative adsorption, as the strain changes (reaction: AsH₃(g) → AsH₂* + H*; crystal: Si; face: (001)-2×1; cover of the other sites: none; at the two atoms of one dimer (bare Si and bare Si))", "what_changes": "the strain", "here": "strained by +1.5% in its plane"}, {"series": "dissociative adsorption, as the reaction changes (crystal: Si; face: (001)-2×1; cover of the other sites: none; strain: strained by +1.5% in its plane; at the two atoms of one dimer (bare Si and bare Si))", "what_changes": "the reaction", "here": "AsH₃(g) → AsH₂* + H*"}, {"series": "dissociative adsorption, as the crystal changes (reaction: AsH₃(g) → AsH₂* + H*; face: (001)-2×1; cover of the other sites: none; site: the two atoms of one dimer; strain: strained by +1.5% in its plane)", "what_changes": "the crystal", "here": "Si, at the two atoms of one dimer (bare Si and bare Si)"}], "method": {"slab": "The slab has 7 atomic layers, and was built, before its strain, at the bulk's r²SCAN+rVV10 lattice constants. Its lowest two layers are held, as is the underside's ending of H. The top's reconstruction and cover were chosen, and weren't tested against others. For this record DFT relaxed all but the 64 held atoms of the slab's 144 (Si₁₁₂H₃₂), in a periodic cell of 15.61 by 15.61 Å at 90° (2.44 nm²) that is 25 Å high.", "dft": "Plane-wave PAW DFT in our DFT code, with a cutoff of 510 eV (around which the plane waves fade out), the single k-point (0.25, 0.25), Gaussian smearing of 0.02 eV and a dipole correction. Each gas is one molecule in a box, at the same cutoff. Structures were converged on r²SCAN+rVV10's own forces, to 0.03 eV/Å unless a doubt says otherwise, by our optimiser, in which a learned potential only chooses the next point. Each energy is then a single point with a search for lower electronic states, magnetic ones included. The values in HSE06-D3(BJ), rev-vdW-DF2 and RPBE are such single points on r²SCAN+rVV10's structures, and not those methods' own minima or saddles. RPBE has no dispersion term, so can put a state that dispersion binds, as it does a large adsorbed molecule, far too high. The values on a finer k-mesh are single points on the same structures. VASP 6.6.1 repeated r²SCAN+rVV10's single points, with its own PAW datasets and a cutoff of 600 eV.", "search": "Paths were searched with the potential PET-MAD (PET-MAD-S 1.6, learned from r²SCAN without spin), with D3(BJ) added. From 2 choices of reacting atoms it relaxed 209 poses with the bonds half made, tried to climb from 21 of them to saddles, and drove the bonds from 20 other starts, and found 31 paths, repeats included. Some of those tries were on this slab with its other bare atoms of group IV capped by H, since the potential can let them catch the fragments. A saddle from there was only a first guess on the bare slab. 3 of the lowest paths were then tried in DFT. The record gives one that runs downhill from the gas if there is one, and otherwise the lowest, preferring those without side reactions. Each saddle has a negative curvature in DFT, and was followed down on both sides. A lower path, or another reaction altogether, may exist. Any barrier between the gas and the path's start wasn't searched for in DFT.", "zero_point_terms": "They are harmonic, from the vibrations of 10 atoms at and around the reacting bonds, with all the others held. Each is for r²SCAN+rVV10's own states, and needn't suit a method whose value is between others.", "warnings": "The optimiser's points go through the program's interface for dynamics, which can warn of a trajectory's energy whenever the search jumps to an unrelated structure. A real change of electronic state at a given structure shows against its single point, and is then listed as a doubt."}, "known_errors": ["This sort of step missed our check against measurements. Against 3 measured activation energies of hydrides' and HCl's sticking on Si(001) and Ge(001), with zero-point terms added and the lowest of our mechanisms for each, r²SCAN+rVV10 was off by 0.33 eV on average (98% of their mean size), and too low in each. On the same structures the error was 0.26 eV (77%) in HSE06-D3(BJ), 0.21 eV (62%) in rev-vdW-DF2, 0.19 eV (57%) in RPBE. An apparent activation energy of sticking is only a rough measure of the saddle's energy from the gas.", "In 94 random steps of this kind, a second search with two to four times the tries found a path more than 0.1 eV lower, or one with no barrier, in 6, where barriers averaged 1.0 eV. Six slower ones hadn't ended, and neither search can find a mechanism that wasn't among its routes.", "On our structures, mostly of non-metals, VASP's single points repeated 133 of r²SCAN+rVV10's barriers to 0.008 eV on average (1% of their mean size), and 159 reaction energies to 0.012 eV (1%). A finer k-mesh moved such values by under 0.01 eV on average (under 1%), and by 0.17 eV at most.", "Energies are electronic ones, extrapolated to no smearing, with no zero-point, thermal or entropy terms and no spin–orbit coupling. They hold for this slab and coverage, and the slab's size wasn't varied for this case."], "reacting_bonds": {"site_and_mechanism": "AsH₂ goes to a surface Si atom and H to the other", "bonds_to_form": ["As145–Si11", "H146–Si12"], "bonds_to_break": ["As145–H146"]}, "outcome": "One saddle was found on the path.", "values": [{"quantity": "barrier", "definition": "The energy of the saddle less that of the path's start.", "eV": {"r²SCAN+rVV10": 0.55, "HSE06-D3(BJ)": 0.61, "rev-vdW-DF2": 0.52, "RPBE": 0.5, "r²SCAN+rVV10 on a finer k-mesh": 0.55, "r²SCAN+rVV10 in VASP": 0.55}, "agreement": "The slab's 3 methods with dispersion span 0.09 eV, or 16% of r²SCAN+rVV10's value.", "zero_point_term_to_add_eV": {"r²SCAN+rVV10": -0.09}}, {"quantity": "saddle's energy from the gas", "definition": "The energy of the saddle less that of the reactants apart. It's negative where the saddle lies below the gas's level.", "eV": {"r²SCAN+rVV10": -0.46, "HSE06-D3(BJ)": -0.57, "rev-vdW-DF2": -0.33, "RPBE": 0.05, "r²SCAN+rVV10 on a finer k-mesh": -0.45, "r²SCAN+rVV10 in VASP": -0.47}, "agreement": "The slab's 3 methods with dispersion agree on the sign, and span 0.24 eV, or 52% of r²SCAN+rVV10's value. RPBE, without dispersion, has the opposite sign to r²SCAN+rVV10.", "zero_point_term_to_add_eV": {"r²SCAN+rVV10": -0.01}}, {"quantity": "reverse barrier", "definition": "The energy of the saddle less that of the path's end.", "eV": {"r²SCAN+rVV10": 2.11, "HSE06-D3(BJ)": 2.05, "rev-vdW-DF2": 1.99, "RPBE": 1.98, "r²SCAN+rVV10 on a finer k-mesh": 2.11, "r²SCAN+rVV10 in VASP": 2.11}, "agreement": "The slab's 3 methods with dispersion span 0.12 eV, or 6% of r²SCAN+rVV10's value.", "zero_point_term_to_add_eV": {"r²SCAN+rVV10": -0.08}}, {"quantity": "adsorption energy", "definition": "The energy of the path's start less that of the reactants apart. It's negative where the gas binds. In that state Si11–As145 formed already, though none of the step's bonds has parted. Only places near the reacting sites were searched.", "eV": {"r²SCAN+rVV10": -1.01, "HSE06-D3(BJ)": -1.18, "rev-vdW-DF2": -0.86, "RPBE": -0.45, "r²SCAN+rVV10 on a finer k-mesh": -1.01, "r²SCAN+rVV10 in VASP": -1.02}, "agreement": "The slab's 3 methods with dispersion agree on the sign, and span 0.32 eV, or 32% of r²SCAN+rVV10's value. RPBE, without dispersion, has the same sign as r²SCAN+rVV10.", "zero_point_term_to_add_eV": {"r²SCAN+rVV10": 0.08}}, {"quantity": "reaction energy", "definition": "The energy of the path's end less that of the reactants apart. It's negative where the step releases energy. The product is the minimum in which this path ends, and may not be the lowest.", "eV": {"r²SCAN+rVV10": -2.56, "HSE06-D3(BJ)": -2.62, "rev-vdW-DF2": -2.32, "RPBE": -1.93, "r²SCAN+rVV10 on a finer k-mesh": -2.56, "r²SCAN+rVV10 in VASP": -2.59}, "agreement": "The slab's 3 methods with dispersion agree on the sign, and span 0.30 eV, or 12% of r²SCAN+rVV10's value. RPBE, without dispersion, has the same sign as r²SCAN+rVV10.", "zero_point_term_to_add_eV": {"r²SCAN+rVV10": 0.07}}], "rate_constants": {"about": "log₁₀ of rates in s⁻¹ over one saddle at one site, by harmonic transition-state theory. Each takes its method's energies, and r²SCAN+rVV10's quantum vibrations of the atoms that the zero-point terms cover, with those under 50 cm⁻¹ raised to that. The spread is that of the methods with dispersion. It isn't the whole error, since tunnelling, other paths, anharmonic motion and the other atoms' entropy are left out. None is given where a barrier is too low for the theory, or from a molecule that the method binds by under 3kT. They haven't been checked against measurements, and aren't rates of growth or etching.", "tables": [{"of": "From the gas over the saddle. It's for a free site and an ideal gas at 1 Torr, and holds while adsorbed molecules mostly desorb again. None is given where they would mostly fill the site.", "rates": [{"celsius": 400, "log10_per_second": {"r²SCAN+rVV10": null, "HSE06-D3(BJ)": null, "rev-vdW-DF2": 4.5, "RPBE": 1.6}}, {"celsius": 600, "log10_per_second": {"r²SCAN+rVV10": null, "HSE06-D3(BJ)": null, "rev-vdW-DF2": 4.1, "RPBE": 1.9}}, {"celsius": 800, "log10_per_second": {"r²SCAN+rVV10": 4.4, "HSE06-D3(BJ)": null, "rev-vdW-DF2": 3.9, "RPBE": 2.1}}, {"celsius": 1000, "log10_per_second": {"r²SCAN+rVV10": 4.2, "HSE06-D3(BJ)": null, "rev-vdW-DF2": 3.7, "RPBE": 2.2}}]}, {"of": "From the path's start over the saddle. The molecule can desorb instead, so this doesn't rank gases by how readily they react.", "rates": [{"celsius": 400, "log10_per_second": {"r²SCAN+rVV10": 9.0, "HSE06-D3(BJ)": 8.6, "rev-vdW-DF2": 9.2, "RPBE": 9.4}, "spread_in_decades": 0.6}, {"celsius": 600, "log10_per_second": {"r²SCAN+rVV10": 9.9, "HSE06-D3(BJ)": 9.5, "rev-vdW-DF2": 10.0, "RPBE": 10.2}, "spread_in_decades": 0.5}, {"celsius": 800, "log10_per_second": {"r²SCAN+rVV10": 10.4, "HSE06-D3(BJ)": 10.1, "rev-vdW-DF2": 10.5, "RPBE": 10.7}, "spread_in_decades": 0.4}, {"celsius": 1000, "log10_per_second": {"r²SCAN+rVV10": 10.8, "HSE06-D3(BJ)": 10.5, "rev-vdW-DF2": 10.9, "RPBE": 11.0}, "spread_in_decades": 0.4}]}, {"of": "Backwards from the path's end over the saddle.", "rates": [{"celsius": 400, "log10_per_second": {"r²SCAN+rVV10": -2.3, "HSE06-D3(BJ)": -1.9, "rev-vdW-DF2": -1.4, "RPBE": -1.3}, "spread_in_decades": 0.9}, {"celsius": 600, "log10_per_second": {"r²SCAN+rVV10": 1.3, "HSE06-D3(BJ)": 1.6, "rev-vdW-DF2": 2.0, "RPBE": 2.0}, "spread_in_decades": 0.7}, {"celsius": 800, "log10_per_second": {"r²SCAN+rVV10": 3.5, "HSE06-D3(BJ)": 3.7, "rev-vdW-DF2": 4.1, "RPBE": 4.1}, "spread_in_decades": 0.6}, {"celsius": 1000, "log10_per_second": {"r²SCAN+rVV10": 5.0, "HSE06-D3(BJ)": 5.2, "rev-vdW-DF2": 5.5, "RPBE": 5.5}, "spread_in_decades": 0.5}]}]}, "notes": ["HSE06-D3(BJ)'s values are less sure, since the program warned of the surface before the step, the path's start, the saddle and the path's end (dispersion reference change)."], "states": {"about": "All of these are r²SCAN+rVV10's, unless a key names another method. An atom's number is its place in the cell, and a bonded neighbour is any atom within about 1.3 times the sum of the covalent radii, which at a saddle can be a mere contact. Energies count from the surface before the step, with any arriving gas far away. An imaginary wavenumber is from DFT's curvature along a direction that the optimiser's model gave, so its size is a lower limit. Stiff vibrations are the harmonic ones above 1300 cm⁻¹, of the atoms around the reacting bonds alone. Bader's charges are left out where their basins were doubtful, and on a slab with covalent bonds between like atoms, where their signs can mislead. Löwdin's are on another scale, and are too positive by the electrons that their orbitals miss, as their mean shows. A slab's gap and edges are those of the whole thin slab at its k-points, surface states and underside included, so they aren't the material's own. Those points omit Γ, so they can overstate even the slab's gap, and serve only to compare states. Where a molecule has no bound empty level, its LUMO is a state of its box. The dipole is the whole cell's, and is positive where its positive end is on top.", "in_order": [{"state": "the surface before the step", "is": "a minimum", "bonded_neighbours_Å": {"Si11": "Si12 2.33, Si27 2.35, Si23 2.35", "Si12": "Si11 2.33, Si24 2.39, Si28 2.39"}, "loewdin_charges_e": {"Si11": 0.23, "Si12": -0.12, "mean of all atoms": 0.04}, "gap_eV": {"r²SCAN+rVV10": 0.42, "HSE06-D3(BJ)": 0.79}, "band_edges_from_the_vacuum_eV": {"r²SCAN+rVV10": {"highest_filled": -5.27, "lowest_empty": -4.85}, "HSE06-D3(BJ)": {"highest_filled": -5.43, "lowest_empty": -4.64}}, "dipole_e_Å": -0.34}, {"state": "the arriving gas", "is": "a molecule of AsH₃", "lengths_Å": {"As145–H146": 1.52}, "stiff_vibrations_per_cm": [2189, 2204, 2204], "bonded_neighbours_Å": {"As145": "H148 1.52, H147 1.52, H146 1.52", "H146": "As145 1.52"}, "loewdin_charges_e": {"As145": 0.09, "H146": 0.03, "mean of all atoms": 0.04}, "homo_lumo_gap_eV": {"r²SCAN+rVV10": 6.79, "HSE06-D3(BJ)": 6.85}}, {"state": "the path's start", "is": "a minimum", "energy_eV": -1.01, "lengths_Å": {"As145–Si11": 2.42, "H146–Si12": 4.29, "As145–H146": 1.5}, "stiff_vibrations_per_cm": [2168, 2260, 2278], "bonded_neighbours_Å": {"Si11": "Si27 2.38, Si23 2.38, Si12 2.43, As145 2.42", "Si12": "Si28 2.41, Si24 2.41, Si11 2.43", "As145": "H147 1.50, H146 1.50, H148 1.51, Si11 2.42", "H146": "As145 1.50"}, "loewdin_charges_e": {"Si11": 0.12, "Si12": -0.19, "As145": 0.45, "H146": 0.07, "mean of all atoms": 0.04}, "gap_eV": {"r²SCAN+rVV10": 0.45, "HSE06-D3(BJ)": 0.83}, "dipole_e_Å": 0.19}, {"state": "the saddle", "is": "a saddle", "energy_eV": -0.46, "lengths_Å": {"As145–Si11": 2.4, "H146–Si12": 2.15, "As145–H146": 1.63}, "angles_deg": {"H146–As145–Si11": 86, "As145–H146–Si12": 114}, "imaginary_wavenumber_per_cm": 848, "stiff_vibrations_per_cm": [1489, 2108, 2248], "bonded_neighbours_Å": {"Si11": "Si27 2.36, Si23 2.36, Si12 2.42, As145 2.40", "Si12": "Si28 2.39, Si24 2.39, Si11 2.42", "As145": "H147 1.50, H148 1.52, H146 1.63, Si11 2.40", "H146": "As145 1.63"}, "loewdin_charges_e": {"Si11": 0.09, "Si12": -0.15, "As145": 0.31, "H146": 0.06, "mean of all atoms": 0.04}, "gap_eV": {"r²SCAN+rVV10": 0.47, "HSE06-D3(BJ)": 0.84}, "dipole_e_Å": 0.11}, {"state": "the path's end", "is": "a minimum", "energy_eV": -2.56, "lengths_Å": {"As145–Si11": 2.38, "H146–Si12": 1.49, "As145–H146": 3.77}, "stiff_vibrations_per_cm": [2135, 2153, 2163], "bonded_neighbours_Å": {"Si11": "Si23 2.38, Si27 2.38, Si12 2.41, As145 2.38", "Si12": "H146 1.49, Si24 2.37, Si28 2.37, Si11 2.41", "As145": "H147 1.52, H148 1.52, Si11 2.38", "H146": "Si12 1.49"}, "loewdin_charges_e": {"Si11": 0.11, "Si12": 0.17, "As145": 0.03, "H146": -0.04, "mean of all atoms": 0.04}, "gap_eV": {"r²SCAN+rVV10": 0.48, "HSE06-D3(BJ)": 0.85}, "dipole_e_Å": -0.26}]}, "structures": {"about": "Positions in Å of the reacting groups and the atoms that hold them, with the vacuum along +z. The slab is periodic in its plane, so two bonded atoms may be printed a cell apart. The minima and saddles are r²SCAN+rVV10's.", "the path's start": "Si11 8.69 7.81 14.65; Si12 11.05 7.80 15.22; Si23 7.94 5.77 13.67; Si24 11.57 5.98 13.73; Si27 7.94 9.84 13.67; Si28 11.57 9.63 13.73; As145 7.51 7.84 16.76; H146 7.72 6.68 17.69; H147 7.74 9.00 17.67; H148 6.01 7.85 16.63", "the saddle": "Si11 8.58 7.80 14.67; Si12 10.97 7.80 15.07; Si23 7.92 5.75 13.68; Si24 11.58 5.94 13.70; Si27 7.92 9.85 13.70; Si28 11.60 9.67 13.71; As145 8.48 7.69 17.07; H146 10.09 7.44 17.01; H147 8.42 9.11 17.57; H148 7.39 7.04 17.90", "the path's end": "Si11 8.48 7.80 14.89; Si12 10.89 7.80 14.89; Si23 7.93 5.81 13.70; Si24 11.59 5.89 13.67; Si27 7.93 9.79 13.71; Si28 11.59 9.71 13.67; As145 7.77 7.66 17.16; H146 11.43 7.81 16.28; H147 7.94 9.16 17.35; H148 6.31 7.83 16.76"}, "run_times": ["relaxations with the learned potential PET-MAD and D3(BJ) (144 atoms): 79 s on 8 vCPUs (AMD EPYC).", "r²SCAN+rVV10 relaxation in our DFT code, with the learned potential PET-MAD choosing the steps, 4 runs (144 to 148 atoms): 87 to 122 s each on 16 vCPUs (AMD EPYC).", "r²SCAN+rVV10 single point in our DFT code, with a search for lower electronic states, 7 runs (144 to 148 atoms): 161 to 305 s each on 16 vCPUs (AMD EPYC).", "search for the step's paths with the learned potential PET-MAD and D3(BJ), 2 runs (148 to 162 atoms): 4,928 to 5,339 s each on 16 vCPUs (AMD EPYC).", "r²SCAN+rVV10 relaxation of a molecule in our DFT code, with the learned potential PET-MAD choosing the steps (4 atoms): 14 s on 8 vCPUs (AMD EPYC).", "r²SCAN+rVV10 single point of a molecule in our DFT code, with a search for lower electronic states, 2 runs (4 atoms): 15 s each on 8 vCPUs (AMD EPYC).", "r²SCAN+rVV10 search for saddles and their ends in our DFT code, with the learned potential PET-MAD choosing the steps (148 atoms): 1,424 s on 16 vCPUs (AMD EPYC).", "rev-vdW-DF2 single point of a molecule in our DFT code, with a search for lower electronic states (4 atoms): 11 s on 8 vCPUs (AMD EPYC).", "RPBE single point of a molecule in our DFT code, with a search for lower electronic states (4 atoms): 7 s on 8 vCPUs (AMD EPYC).", "HSE06-D3(BJ) single point of a molecule in our DFT code, with a search for lower electronic states (4 atoms): 12 s on 8 vCPUs (AMD EPYC).", "rev-vdW-DF2 single point in our DFT code, with a search for lower electronic states (144 atoms): 112 s on 16 vCPUs (AMD EPYC).", "RPBE single point in our DFT code, with a search for lower electronic states (144 atoms): 58 s on 16 vCPUs (AMD EPYC).", "HSE06-D3(BJ) single point in our DFT code, with a search for lower electronic states (144 atoms): 27 s on one H200.", "r²SCAN+rVV10 single point in our DFT code, with a search for lower electronic states (144 atoms): 263 s on 32 vCPUs (AMD EPYC).", "rev-vdW-DF2 single points on 3 structures in our DFT code, with a search for lower electronic states (148 atoms): 246 s on 16 vCPUs (AMD EPYC).", "RPBE single points on 3 structures in our DFT code, with a search for lower electronic states (148 atoms): 195 s on 16 vCPUs (AMD EPYC).", "HSE06-D3(BJ) single points on 3 structures in our DFT code, with a search for lower electronic states (148 atoms): 66 s on one H200.", "r²SCAN+rVV10 single points on 3 structures in our DFT code, with a search for lower electronic states (148 atoms): 993 s on 32 vCPUs (AMD EPYC).", "r²SCAN+rVV10 force constants by finite differences in our DFT code, 4 runs (144 to 148 atoms): 486 to 929 s each on 16 vCPUs (AMD EPYC).", "r²SCAN+rVV10 force constants by finite differences in our DFT code (4 atoms): 38 s on 8 vCPUs (AMD EPYC)."]}